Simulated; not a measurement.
{"formula": "NaCa2Si3O8(OH)", "space_group": "P-1", "property": "relaxed structure and formation energy", "method": {"name": "r²SCAN", "program": "dft", "known_error": "On oxides and halides in our tests, it missed measured formation enthalpies by 0.07 eV per atom and volumes by 1% on average. Its competing phases and elements may have used any of our builds. Put on one zero, their energies agreed within 0.13 meV per atom in nine of ten, but about one magnetic run in fifty ended in another state."}, "notes": ["A learned potential took the relaxation's first steps, and DFT finished it. No distortion of lower symmetry was looked for, except any that an order of spins or orbitals brings, so the crystal may be unstable against one.", "The hull is built from a list of measured and predicted phases of these elements, in the same method. Most of those were relaxed by a learned potential and then loosely by DFT, which in a few left the potential's cell as it was.", "A label such as Ca1 counts that element's sites, in the structure's order.", "Our list of phases has no other structure of this formula, so none was compared.", "The gap in r²SCAN is typically 20 to 30% too narrow, by our tests."], "values": {"formation_energy_eV_per_atom": -2.935, "energy_above_hull_meV_per_atom": 0, "cohesive_energy_eV_per_atom": 5.88, "band_gap_eV": 5.67, "gap_is_direct": false, "least_direct_gap_eV": 5.7, "density_g_per_cm3": 2.88, "volume_Å3_per_atom": 11.96, "magnetic_order": "none", "dimensions_of_bonding": 3, "is_polar": false, "nearest_neighbours_Å": {"H–O": 1.04, "Si–O": 1.6, "Na–O": 2.3, "Ca–O": 2.31}, "neighbours": {"Na": "8 O (6 at 2.30 to 2.56 and 2 at 2.98 to 3.01 Å) [1 more O at 3.52 Å]", "Ca1 and Ca2": "6 O at 2.31 to 2.43 Å [CaO₆ octahedron, angles 80 to 104°]", "H": "1 O at 1.04 Å, facing 1 O at 1.46 Å (O–H···O 165°)", "Si1, Si2 and Si3": "4 O at 1.60 to 1.68 Å [SiO₄ tetrahedron, angles 102 to 115°]", "O1": "1 H at 1.04 Å, 1 Si at 1.64 Å, 1 Ca at 2.35 Å and 1 Na at 2.48 Å", "O2": "1 H at 1.46 Å (bonded to another atom), 1 Si at 1.60 Å, 1 Ca at 2.31 Å and 1 Na at 2.45 Å", "O3": "2 Si at 1.63 and 1.65 Å (147° apart) and 1 Na at 2.30 Å", "O4 and O5": "2 Si at 1.65 to 1.68 Å (135 to 136° apart) and 2 Na (1 at 2.50 to 2.56 and 1 at 2.98 to 3.01 Å)", "O6 and O7": "1 Si at 1.60 to 1.61 Å and 3 Ca at 2.36 to 2.43 Å", "O8": "1 Si at 1.60 Å and 2 Ca at 2.31 Å", "O9": "1 Si at 1.61 Å, 1 Na at 2.30 Å and 2 Ca at 2.32 and 2.33 Å"}, "shortest_distances_of_other_pairs_Å": {"Na–Si": 3.05, "Si–Si": 3.07, "Na–Ca": 3.27, "Ca–Si": 3.37, "Ca–Ca": 3.45}, "lowest_mixture_of_other_formulas": [{"formula": "CaSiO3", "space_group": "P-1", "share_of_atoms": 0.625, "formation_energy_eV_per_atom": -3.277, "structure_is_from": "the Materials Project"}, {"formula": "Na2Si2O5", "space_group": "P2_1/c", "share_of_atoms": 0.216, "formation_energy_eV_per_atom": -2.728, "structure_is_from": "the Materials Project"}, {"formula": "Na2SiO2(OH)2·4H2O", "space_group": "P-1", "share_of_atoms": 0.101, "formation_energy_eV_per_atom": -1.486, "structure_is_from": "the Materials Project"}, {"formula": "NaSi2O4(OH)·H2O", "space_group": "Fdd2", "share_of_atoms": 0.058, "formation_energy_eV_per_atom": -2.179, "structure_is_from": "the Materials Project"}], "energy_above_that_mixture_meV_per_atom": -21}, "measured": ["Measured at an unlisted temperature: a = 7.025 Å, b = 7.040 Å, c = 7.988 Å, α = 102.47°, β = 95.18° and γ = 90.52° (Prewitt, Zeitschrift für Kristallographie 125, 298, 1967; COD 9008134). The relaxed volume is 0.3% smaller. In the measured cell, the relaxed fractional coordinates put every atom within 0.08 Å of its measured place.", "Measured: density 2.876 g/cm³ (pectolite, 298 K, X-ray).", "Measured: density 2.86 g/cm³ (pectolite).", "Measured: density 2.88 g/cm³ (pectolite).", "Measured: volume 11.99 Å³/atom (diffraction).", "Measured: volume 12.00 Å³/atom (diffraction)."], "structure": {"cell": {"a": 7.027, "b": 7.033, "c": 7.971, "alpha": 102.44, "beta": 95.27, "gamma": 90.71}, "sites": [["Na", "2i", 0.1579, 0.2444, 0.4459], ["Ca", "2i", 0.3572, 0.9049, 0.1441], ["Ca", "2i", 0.3588, 0.4159, 0.1528], ["H", "2i", 0.032, 0.1354, 0.1639], ["Si", "2i", 0.1536, 0.5466, 0.784], ["Si", "2i", 0.1637, 0.0989, 0.7797], ["Si", "2i", 0.3552, 0.7645, 0.5486], ["O", "2i", 0.0405, 0.9946, 0.1858], ["O", "2i", 0.0431, 0.3464, 0.1808], ["O", "2i", 0.1137, 0.3085, 0.7346], ["O", "2i", 0.2256, 0.5895, 0.6022], ["O", "2i", 0.2263, 0.9644, 0.5986], ["O", "2i", 0.3224, 0.6038, 0.9388], ["O", "2i", 0.3267, 0.1125, 0.936], ["O", "2i", 0.3746, 0.7132, 0.3458], ["O", "2i", 0.4461, 0.2028, 0.3296]], "relaxed_in": "r²SCAN", "before_relaxation": {"source": "a measured one from the Crystallography Open Database", "space_group": "P-1", "cell": {"a": 7.025, "b": 7.04, "c": 7.988, "alpha": 102.47, "beta": 95.18, "gamma": 90.52}, "sites": [["Na", "2i", 0.1567, 0.2404, 0.4476], ["Ca", "2i", 0.3551, 0.9064, 0.1452], ["Ca", "2i", 0.3595, 0.4161, 0.1533], ["H", "2i", 0.03, 0.125, 0.162], ["Si", "2i", 0.156, 0.5456, 0.785], ["Si", "2i", 0.1626, 0.0985, 0.7815], ["Si", "2i", 0.3553, 0.7647, 0.5495], ["O", "2i", 0.0395, 0.996, 0.1864], ["O", "2i", 0.0411, 0.3465, 0.1783], ["O", "2i", 0.1149, 0.3092, 0.7372], ["O", "2i", 0.2254, 0.5908, 0.6045], ["O", "2i", 0.228, 0.9651, 0.6008], ["O", "2i", 0.3232, 0.6039, 0.94], ["O", "2i", 0.3267, 0.114, 0.9367], ["O", "2i", 0.372, 0.7129, 0.3474], ["O", "2i", 0.4465, 0.2043, 0.33]]}}, "notes_on_the_results": {"notes": ["Through its 8 O, Na shares edges with 2 Na, 2 Ca and 5 Si, and corners with 3 Si. Through its 6 O, each Ca shares edges with 1 Na and 4 Ca, and corners with 6 Si. Through their 4 O, Si1 and Si2 each share edges with 2 Na, and corners with 4 Ca and 2 Si (Si–O–Si 135 to 147°). Through its 4 O, Si3 shares an edge with 1 Na, and corners with 3 Na, 4 Ca and 2 Si (Si–O–Si 135 to 136°).", "The formation energy is relative to bcc Na, fcc Ca, H₂ molecules, diamond Si and O₂ molecules.", "The relaxed crystal is itself among the listed phases, one from the Materials Project, and the Materials Project or the COD lists a sample in its space group.", "No moments survive from a start with parallel spins.", "The band gap is indirect, from a point near k = (0.22, 0.33, −0.29) to Γ. The least direct gap lies at Γ. Here k is in the reciprocal axes of the conventional cell."]}, "run_times": {"relaxation_and_ground_state": ["The learned potential PET-MAD, first guess at the structure, which DFT may not use (32 atoms): 13 s on 4 vCPUs (AMD EPYC).", "r²SCAN single point, 2 runs (32 atoms): 10 s (24 k-points, spin-polarised) and 19 s (120 k-points) on 16 vCPUs (AMD EPYC).", "r²SCAN relaxation (32 atoms, 24 k-points, 7 steps): 13 s on 16 vCPUs (AMD EPYC).", "r²SCAN single point with band energies, 2 runs (32 atoms, 24 k-points): 14 s (bands at 44 k-points) and 24 s (bands at 105 k-points) on 16 vCPUs (AMD EPYC).", "Together these used 22 vCPU-minutes."]}}